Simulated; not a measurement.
{"formula": "La4Ru2Ag", "space_group": "Cc", "property": "electric field gradients and quadrupole couplings", "method": {"name": "r²SCAN", "program": "dft", "known_error": "In our tests on 74 crystals, 83 quadrupole couplings of various elements lay typically 10% from the measured ones, and within 25% four times in five, though small ones can be far off."}, "notes": ["The gradients are for atoms at rest. Vzz is the tensor's principal value of largest size. A coupling is the size of eQVzz/h, for the isotope's tabulated quadrupole moment Q (Stone, IAEA, INDC(NDS)-0833, 2021). A site's number counts its element's sites in the structure's order."], "caution": "Some of these results are doubtful; see the notes after them.", "structure": {"cell": {"a": 9.084, "b": 14.886, "c": 7.163, "beta": 127.26}, "sites": [["La", "4a", 0, 0.0302, 0], ["La", "4a", -0.0107, 0.4304, 0.3383], ["La", "4a", 0.0932, 0.2136, 0.6418], ["La", "4a", 0.2712, 0.2376, 0.2961], ["Ru", "4a", 0.3044, 0.099, -0.0162], ["Ru", "4a", 0.406, 0.3342, 0.668], ["Ag", "4a", 0.1757, 0.3869, 0.9238]], "relaxed_in": "r²SCAN", "starting_structure": "a calculated one from the Alexandria database"}, "values": {"sites": {"La1": {"Vzz_1e21_V_per_m2": 9.24, "asymmetry": 0.13, "Vzz_axis": "at 19° to its shortest bond (to Ru)", "isotope": "139La", "quadrupole_coupling_size_MHz": 46.0, "highest_NQR_line_MHz": 9.85}, "La2": {"Vzz_1e21_V_per_m2": -13.9, "asymmetry": 0.98, "isotope": "139La", "quadrupole_coupling_size_MHz": 69.5, "highest_NQR_line_MHz": 13.3}, "La3": {"Vzz_1e21_V_per_m2": 13.1, "asymmetry": 0.6, "Vzz_axis": "at 17° to its shortest bond (to Ru)", "isotope": "139La", "quadrupole_coupling_size_MHz": 65.3, "highest_NQR_line_MHz": 13.5}, "La4": {"Vzz_1e21_V_per_m2": 8.67, "asymmetry": 0.7, "Vzz_axis": "at 16° to its shortest bond (to Ru)", "isotope": "139La", "quadrupole_coupling_size_MHz": 43.2, "highest_NQR_line_MHz": 8.77}, "Ru1": {"Vzz_1e21_V_per_m2": -15.0, "asymmetry": 0.38, "isotope": "101Ru", "quadrupole_coupling_size_MHz": 167, "highest_NQR_line_MHz": 48.6}, "Ru2": {"Vzz_1e21_V_per_m2": -11.5, "asymmetry": 0.51, "isotope": "101Ru", "quadrupole_coupling_size_MHz": 128, "highest_NQR_line_MHz": 36.7}, "Ag": {"Vzz_1e21_V_per_m2": 13.1, "asymmetry": 0.75}}}, "ground_state": {"method": "r²SCAN", "program": "dft", "energy_above_hull_meV_per_atom": 33, "magnetic_order": "none"}, "notes_on_the_results": {"notes": ["At Ru1, Ru2 and Ag, a coarser mesh of k-points may change the gradient by up to a quarter, or by 0.04 × 10²¹ V/m² where it is small.", "Where the asymmetry is near 1, Vzz's sign and axis say little."]}, "run_times": {"this_property": ["r²SCAN single point with electric field gradients, 2 runs (14 atoms): 30 s (245 k-points) and 47 s (504 k-points) on 16 vCPUs (AMD EPYC)."]}}